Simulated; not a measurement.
{"formula": "SrLa5In3", "space_group": "P-62m", "property": "electric field gradients and quadrupole couplings", "method": {"name": "r²SCAN", "program": "dft", "known_error": "In our tests on 74 crystals, none a known magnet or with a U, 83 quadrupole couplings lay typically 10% from the measured ones, but small ones can be far off, and in four salts with nearly degenerate d orbitals Fe's Mössbauer splittings were mostly 1.6 to 3 times too large."}, "notes": ["The gradients are for atoms at rest. Vzz is the tensor's principal value of largest size. A coupling is the size of eQVzz/h, for the isotope's tabulated quadrupole moment Q (Stone, IAEA, INDC(NDS)-0833, 2021). A site's number counts its element's sites in the structure's order.", "Spin–orbit coupling is left out, which can move the gradients at and beside In. In our tests it moved some heavy elements' by next to nothing, and Bi's in Bi₂Se₃ by over half.", "The gradients are those of the magnetic state, whose order, uneven filling of the orbitals or slight distortion can give a site a gradient or an asymmetry that the structure's symmetry forbids. Where it makes a site's atoms differ, the largest is given. An NQR line leaves out the hyperfine field of that order, which would split it."], "caution": "Some of these results are doubtful; see the notes after them.", "structure": {"cell": {"a": 9.884, "c": 7.169}, "sites": [["Sr", "2e", 0, 0, 0.247], ["La", "3f", 0.3434, 0, 0], ["La", "3g", 0.6694, 0, 0.5], ["La", "4h", "1/3", "2/3", 0.2731], ["In", "3f", 0.6722, 0, 0], ["In", "3g", 0.3359, 0, 0.5]], "relaxed_in": "r²SCAN", "starting_structure": "a calculated one from the Alexandria database"}, "values": {"sites": {"Sr": {"Vzz_1e21_V_per_m2": 2.47, "asymmetry": 0.0, "isotope": "87Sr", "quadrupole_coupling_size_MHz": 18.2, "highest_NQR_line_MHz": 3.04}, "La1": {"Vzz_1e21_V_per_m2": -7.08, "asymmetry": 0.34, "isotope": "139La", "quadrupole_coupling_size_MHz": 35.3, "highest_NQR_line_MHz": 7.47}, "La2": {"Vzz_1e21_V_per_m2": 5.06, "asymmetry": 0.21, "isotope": "139La", "quadrupole_coupling_size_MHz": 25.2, "highest_NQR_line_MHz": 5.38}, "La3": {"Vzz_1e21_V_per_m2": 6.38, "asymmetry": 0.0, "isotope": "139La", "quadrupole_coupling_size_MHz": 31.8, "highest_NQR_line_MHz": 6.81}, "In1": {"Vzz_1e21_V_per_m2": 2.9, "asymmetry": 0.42, "Vzz_axis": "at right angles to c", "isotope": "115In", "quadrupole_coupling_size_MHz": 54.1, "highest_NQR_line_MHz": 8.88}, "In2": {"Vzz_1e21_V_per_m2": 2.52, "asymmetry": 0.5, "Vzz_axis": "along c (towards a neighbouring La)", "isotope": "115In", "quadrupole_coupling_size_MHz": 47.0, "highest_NQR_line_MHz": 7.67}}}, "ground_state": {"method": "r²SCAN", "program": "dft", "energy_above_hull_meV_per_atom": 1, "magnetic_order": "ferromagnetic"}, "notes_on_the_results": {"notes": ["By Löwdin's projections, In1's p orbital along the axis of Vzz holds 0.79 electrons, and the two across it 0.85 each on average; In2's p orbital along the axis of Vzz holds 0.82 electrons, and the two across it 0.81 each on average. These counts move charge from anions to cations, so they compare only between sites with like neighbours, and to about 0.03 electron. In our tests an imbalance of under 0.2 electron followed the gradient poorly.", "At Sr, La1, La2 and La3, a coarser mesh of k-points may change the gradient by up to a quarter, or by 0.04 × 10²¹ V/m² where it is small.", "The remaining notes are on the crystal's structure and ground state.", "The crystal's relaxation began in space group P6_3/mcm with 18 atoms in the primitive cell, and didn't keep that symmetry.", "DFT often gives a metal weak moments that the real one lacks, so this one's may not be real."]}, "run_times": {"this_property": ["r²SCAN single point with electric field gradients, 2 runs (36 atoms, spin-polarised): 2.9 min (75 k-points) and 5.8 min (108 k-points) on 16 vCPUs (AMD EPYC).", "r²SCAN single point (36 atoms, 100 k-points, spin-polarised): 6.8 min on 16 vCPUs (AMD EPYC).", "Together these used 4.1 vCPU-hours."]}}